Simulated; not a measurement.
{"formula": "Rb2LiUCl6", "space_group": "Fm-3m", "property": "electric field gradients and quadrupole couplings", "method": {"name": "r²SCAN+U (U = 1 eV on uranium)", "program": "dft", "known_error": "In our tests on 74 crystals, none a known magnet or with a U, 83 quadrupole couplings lay typically 10% from the measured ones, but small ones can be far off, and in four salts with nearly degenerate d orbitals Fe's Mössbauer splittings were mostly 1.6 to 3 times too large."}, "notes": ["The gradients are for atoms at rest. Vzz is the tensor's principal value of largest size. A coupling is the size of eQVzz/h, for the isotope's tabulated quadrupole moment Q (Stone, IAEA, INDC(NDS)-0833, 2021).", "Spin–orbit coupling is left out, which can move the gradients at and beside U. In our tests it moved some heavy elements' by next to nothing, and Bi's in Bi₂Se₃ by over half.", "The gradients are those of the magnetic state, whose order, uneven filling of the orbitals or slight distortion can give a site a gradient or an asymmetry that the structure's symmetry forbids. Where it makes a site's atoms differ, the largest is given. An NQR line leaves out the hyperfine field of that order, which would split it.", "The remaining notes are on the crystal's structure and ground state.", "The ground state's moments on uranium are the spins alone, without the orbital moments that spin–orbit coupling brings. The real moments on uranium, and their order, may be quite different, or they may vanish.", "In our tests on UO₂, CeO₂ and CeF₃, the gap in r²SCAN+U was about 1 to 3 eV too narrow (against the measured gaps in Chen and Kaltsoyannis, J. Phys. Chem. C 126, 11426, 2022; Lukens et al., Chemical Science, 2023; and Itoh et al., Journal of Luminescence, 2009).", "With spin–orbit coupling a gap in r²SCAN+U is usually too narrow, so it needn't be nearer the real one than the gap without.", "r²SCAN+U can choose the wrong magnetic order, or give one to a crystal that really has none."], "caution": "The crystal's structure or ground state is in some doubt; see the notes after the results.", "structure": {"cell": {"a": 10.576}, "sites": [["Rb", "8c", 0.25, 0.25, 0.25], ["Li", "4a", 0, 0, 0], ["U", "4b", 0.5, 0.5, 0.5], ["Cl", "24e", 0.241, 0, 0]], "relaxed_in": "r²SCAN+U (U = 1 eV on uranium)", "starting_structure": "a calculated one from the Alexandria database"}, "values": {"sites": {"Rb": {"Vzz_1e21_V_per_m2": 0.0}, "Li": {"Vzz_1e21_V_per_m2": 0.0}, "U": {"Vzz_1e21_V_per_m2": 0.0}, "Cl": {"Vzz_1e21_V_per_m2": 2.76, "asymmetry": 0.0, "Vzz_axis": "along ⟨100⟩ (along its bonds to Li and U)", "isotope": "35Cl", "quadrupole_coupling_size_MHz": 5.45, "highest_NQR_line_MHz": 2.72}}}, "ground_state": {"method": "r²SCAN+U", "program": "dft", "energy_above_hull_meV_per_atom": 42, "magnetic_order": "ferromagnetic", "kind_of_order_is_decided_in_this_method": false}, "notes_on_the_results": {"notes": ["Among the atoms of Cl, Vzz lies along 3 different directions.", "By Löwdin's projections, Cl's p orbital along the axis of Vzz holds 1.80 electrons, and the two across it 1.89 each on average. These counts move charge from anions to cations, so they compare only between sites with like neighbours, and to about 0.03 electron. In our tests an imbalance of under 0.2 electron followed the gradient poorly.", "The remaining notes are on the crystal's structure and ground state.", "The magnetic order is undecided, since the lowest states are too close to rank with confidence. The spins lie 7.5 Å or more apart and hardly couple, so they would be paramagnetic at all but the lowest temperatures.", "The electrons with a U may settle in several states, and this is the lowest that a search found in this cell."]}, "run_times": {"this_property": ["r²SCAN+U single point with electric field gradients (10 atoms, 128 k-points, spin-polarised): 25 s on 4 vCPUs (Intel Xeon).", "r²SCAN+U single point (10 atoms, 128 k-points, spin-polarised): 23 s on 4 vCPUs (Intel Xeon).", "Together these used 3.2 vCPU-minutes."]}}